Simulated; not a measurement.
{"formula": "Rb2BaNp2O7", "space_group": "I4/mmm", "property": "electric field gradients and quadrupole couplings", "method": {"name": "r²SCAN+U (U = 1 eV on Np)", "program": "dft", "known_error": "In our tests on 74 crystals, none a known magnet or with a U, 83 quadrupole couplings lay typically 10% from the measured ones, but small ones can be far off, and in four salts with nearly degenerate d orbitals Fe's Mössbauer splittings were mostly 1.6 to 3 times too large."}, "notes": ["The gradients are for atoms at rest. Vzz is the tensor's principal value of largest size. A coupling is the size of eQVzz/h, for the isotope's tabulated quadrupole moment Q (Stone, IAEA, INDC(NDS)-0833, 2021). A site's number counts its element's sites in the structure's order.", "Spin–orbit coupling is left out, which can move the gradients at and beside Np. In our tests it moved some heavy elements' by next to nothing, and Bi's in Bi₂Se₃ by over half.", "The gradients are those of the magnetic state, whose order, uneven filling of the orbitals or slight distortion can give a site a gradient or an asymmetry that the structure's symmetry forbids. Where it makes a site's atoms differ, the largest is given. An NQR line leaves out the hyperfine field of that order, which would split it.", "The remaining notes are on the crystal's structure and ground state.", "The ground state's moments on neptunium are the spins alone, without the orbital moments that spin–orbit coupling brings. The real moments on neptunium, and their order, may be quite different, or they may vanish.", "With spin–orbit coupling a gap in r²SCAN+U is usually too narrow, so it needn't be nearer the real one than the gap without.", "r²SCAN+U can choose the wrong magnetic order, or give one to a crystal that really has none."], "caution": "The crystal's structure or ground state is in some doubt; see the notes after the results.", "values": {"sites": {"Rb": {"Vzz_1e21_V_per_m2": -1.33, "asymmetry": 0.03, "Vzz_axis": "along c (towards a neighbouring O)", "isotope": "87Rb", "quadrupole_coupling_size_MHz": 4.31, "highest_NQR_line_MHz": 2.15}, "Ba": {"Vzz_1e21_V_per_m2": -1.96, "asymmetry": 0.03, "isotope": "137Ba", "quadrupole_coupling_size_MHz": 11.2, "highest_NQR_line_MHz": 5.6}, "Np": {"Vzz_1e21_V_per_m2": null}, "O1": {"Vzz_1e21_V_per_m2": 3.79, "asymmetry": 0.0, "isotope": "17O", "quadrupole_coupling_size_MHz": 2.35, "highest_NQR_line_MHz": 0.704}, "O2": {"Vzz_1e21_V_per_m2": 1.13, "asymmetry": 0.34, "isotope": "17O", "quadrupole_coupling_size_MHz": 0.699, "highest_NQR_line_MHz": 0.205}, "O3": {"Vzz_1e21_V_per_m2": -1.42, "asymmetry": 0.43, "isotope": "17O", "quadrupole_coupling_size_MHz": 0.881, "highest_NQR_line_MHz": 0.256}}}, "structure": {"cell": {"a": 4.392, "c": 22.499}, "sites": [["Rb", "4e", 0, 0, 0.1904], ["Ba", "2a", 0, 0, 0], ["Np", "4e", 0, 0, 0.4042], ["O", "2b", 0, 0, 0.5], ["O", "4e", 0, 0, 0.3173], ["O", "8g", 0, 0.5, 0.0869]], "relaxed_in": "r²SCAN+U (U = 1 eV on Np)", "starting_structure": "a calculated one from the Alexandria database"}, "ground_state": {"method": "r²SCAN+U", "program": "dft", "energy_above_hull_meV_per_atom": 12, "magnetic_order": "antiferromagnetic"}, "notes_on_the_results": {"notes": ["In 10²¹ V/m², Vzz comes out as +16.7 (asymmetry 0.50) at Np. That isn't given as a value, since the f shell may be partly filled, and this calculation can't be relied on for which of its orbitals are filled.", "Among the atoms of Rb, Vzz lies along 2 different directions.", "The remaining notes are on the crystal's structure and ground state.", "An order of the f orbitals strains the crystal by up to 0.2% and shifts atoms by up to 0.05 Å, which is averaged out in the structure that is given.", "The electrons with a U may settle in several states, and this is the lowest that a search found in this cell."]}, "run_times": {"this_property": ["r²SCAN+U single point with electric field gradients (24 atoms, 100 k-points, spin-polarised): 2.3 min on 16 vCPUs (Intel Xeon)."]}}